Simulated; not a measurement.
{"formula": "TlCuHfSeS2", "space_group": "Cmcm", "property": "effective masses", "method": {"name": "r²SCAN without spin–orbit coupling or phonons, as the bare bands' conductivity masses, averaged over each edge's carriers at 300 K", "program": "The DFT code and BoltzTraP2 26.3.1", "known_error": "In our tests against HSE06 with spin–orbit coupling, r²SCAN's mean masses were 8% off for the electrons of 12 semiconductors and 13% off for the holes of nine, which were mostly too light."}, "notes": ["A carrier's mass is the harmonic mean over directions.", "The distance to the next band is the least at one k-point, among the states within 0.1 eV of the edge.", "Spin–orbit coupling on its heavy atoms can change the masses markedly.", "Coordinates of k are in the reciprocal axes of the conventional cell.", "The remaining notes are on the crystal's structure and ground state.", "r²SCAN puts Cu's and Ag's filled d levels too high, so such a compound's gap is typically 0.6 to 1.1 eV too narrow, and can close."], "caution": "Some of these results are doubtful; see the notes after them.", "values": {"electron_mass_mₑ": 0.72, "electron_masses_by_direction_mₑ": {"along a": 0.31, "along c": 1.5, "along b": 3.8}, "electron_density_of_states_mass_mₑ": 1.7, "effective_density_of_conduction_states_at_300_K_per_cm3": 5.4e+19, "conduction_bottom_at": "Γ", "distance_to_the_next_conduction_band_eV": 0.0, "hole_mass_mₑ": 0.59, "hole_masses_by_direction_mₑ": {"along a": 0.27, "along c": 0.73, "along b": 47}, "hole_density_of_states_mass_mₑ": 1.3, "effective_density_of_valence_states_at_300_K_per_cm3": 3.9e+19, "valence_top_at": "zone-boundary point k = (0, 1, 0)", "distance_to_the_next_valence_band_eV": 0.36}, "structure": {"cell": {"a": 3.737, "b": 14.544, "c": 10.009}, "sites": [["Tl", "4c", 0, 0.2442, 0.25], ["Cu", "4c", 0, 0.5384, 0.25], ["Hf", "4a", 0, 0, 0], ["Se", "4c", 0, 0.9297, 0.25], ["S", "8f", 0, 0.3841, 0.5531]], "relaxed_in": "r²SCAN", "starting_structure": "a calculated one from the Open Quantum Materials Database"}, "ground_state": {"method": "r²SCAN", "program": "dft", "energy_above_hull_meV_per_atom": 15, "magnetic_order": "none"}, "notes_on_the_results": {"notes": ["HSE06 puts the conduction bottom near k = (0.44, 1, 0), so the electrons' masses may differ from these.", "With spin–orbit coupling the conduction bottom is at a point near k = (0.43, 1, 0), so the electrons' masses may differ from these."]}, "run_times": {"this_property": ["r²SCAN single point with band energies (12 atoms, 96 k-points, bands at 48 k-points): 46 s on 4 vCPUs (Intel Xeon).", "r²SCAN single point with band energies, 5 runs (12 atoms, 96 k-points): from 14 s to 33 s (both of those: bands at 320 k-points) on 16 vCPUs, summing to 2.1 min.", "BoltzTraP2, band interpolation and Boltzmann transport (12 atoms, 4 bands, 690 irreducible k-points): 17 s on 4 vCPUs (AMD EPYC).", "Together these used 38 vCPU-minutes."]}}